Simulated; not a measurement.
{"formula": "C32H28F6N8O4Zn", "space_group": "P-1", "property": "point defect", "of": {"defect": "N vacancy", "site_is_one_of": [["N", "2i", 0.0232, 0.8004, 0.6673], ["N", "2i", 0.0306, 0.9262, 0.8184], ["N", "2i", 0.1283, 0.7673, 0.0537], ["N", "2i", 0.3292, 0.5814, 0.12]]}, "method": {"name": "r²SCAN+rVV10 supercell at one k-point, searched from several starting structures in PBEsol, corrected for its size, and set against HSE06's band edges", "program": "VASP 6.6.1, with our DFT code for the band edges and the permittivity, and pydefect 0.10.1 for the correction", "known_error": "Seven anion vacancies' levels were 0.6 eV from measured ones on average; formation energies were 0.5 eV off for Schottky and Frenkel pairs, nearly all in halides, and a like calculation of neutral oxygen vacancies was 0.8 eV off."}, "notes": ["Charges from +3 to −1 were calculated, in a supercell of 79 atoms whose images lie 8.5 Å apart. There, at one mean-value k-point, away from Γ, VASP relaxed 13 defect structures with PBEsol, and then, with r²SCAN+rVV10, the best at each charge that the defect held. A relaxation stops, often at its first step in the second functional, once it is predicted to gain under 4 meV more in the first or 8 meV in the second, and that gain is counted. One that runs out of steps may have up to 50 meV left. The size correction (after Kumagai and Oba) uses a static permittivity of 3.3 to 3.6 by axis. Of the four sites that N has, only three were calculated.", "Only the nearest neighbours are listed, so longer bonds may be left out.", "The remaining notes are on the crystal's structure and ground state.", "The gap in r²SCAN+rVV10 is typically 20 to 30% too narrow, by our tests."], "caution": "Some of these results are doubtful; see the notes after them.", "structure": {"cell": {"a": 8.549, "b": 9.189, "c": 11.257, "alpha": 83.12, "beta": 69.02, "gamma": 68.01}, "sites": [["Zn", "1a", 0, 0, 0], ["C", "2i", 0.0108, 0.3094, 0.3957], ["C", "2i", 0.018, 0.184, 0.2063], ["C", "2i", 0.0958, 0.6302, 0.0623], ["C", "2i", 0.1036, 0.9067, 0.608], ["C", "2i", 0.1063, 0.9844, 0.703], ["C", "2i", 0.1611, 0.5715, 0.5238], ["C", "2i", 0.2204, 0.5133, 0.103], ["C", "2i", 0.2278, 0.5923, 0.3933], ["C", "2i", 0.2574, 0.4424, 0.58], ["C", "2i", 0.2694, 0.7339, 0.0894], ["C", "2i", 0.3583, 0.0917, 0.8795], ["C", "2i", 0.3898, 0.4853, 0.3182], ["C", "2i", 0.4188, 0.3354, 0.5053], ["C", "2i", 0.4676, 0.5081, 0.1774], ["C", "2i", 0.4843, 0.3565, 0.3749], ["C", "2i", 0.4674, 0.9915, 0.2329], ["O", "2i", 0.2606, 0.0107, 0.9149], ["O", "2i", 0.3383, 0.2202, 0.9177], ["N", "2i", 0.0232, 0.8004, 0.6673], ["N", "2i", 0.0306, 0.9262, 0.8184], ["N", "2i", 0.1283, 0.7673, 0.0537], ["N", "2i", 0.3292, 0.5814, 0.12], ["H", "2i", -0.0159, 0.6263, 0.0408], ["H", "2i", 0.0897, 0.3663, 0.3213], ["H", "2i", 0.0926, 0.2423, 0.4532], ["H", "2i", 0.0885, 0.2484, 0.1352], ["H", "2i", 0.1535, 0.914, 0.5058], ["H", "2i", 0.1597, 0.0755, 0.6963], ["H", "2i", 0.1518, 0.6929, 0.35], ["H", "2i", 0.2058, 0.4259, 0.682], ["H", "2i", 0.2498, 0.3889, 0.1131], ["H", "2i", 0.3329, 0.814, 0.0929], ["H", "2i", 0.3913, 0.7288, 0.6836], ["H", "2i", 0.444, 0.6053, 0.8694], ["H", "2i", 0.4936, 0.2346, 0.5482], ["H", "2i", 0.4539, 0.4159, 0.8416], ["F", "2i", 0.3475, 0.9185, 0.2678], ["F", "2i", 0.3829, 0.1398, 0.2031], ["F", "2i", 0.4954, 0.999, 0.662]], "relaxed_in": "r²SCAN+rVV10", "starting_structure": "a measured one from the Crystallography Open Database"}, "values": {"stable_charges": null, "transition_levels": null, "formation_energy_with_fermi_level_at_valence_band_top_eV": null, "formation_energy_with_fermi_level_in_mid_gap_eV": null}, "ground_state": {"method": "r²SCAN+rVV10", "program": "our DFT code", "energy_above_hull_meV_per_atom": 280, "magnetic_order": "none"}, "notes_on_the_results": {"notes": ["The band edges are HSE06's, by our DFT code, 5.3 eV apart. Aligned by the mean electrostatic potential, HSE06's valence-band top lies 0.45 eV below r²SCAN+rVV10's, and its conduction-band bottom 0.44 eV above r²SCAN+rVV10's, whose gap is 4.39 eV with the supercell's settings. Unless it is said below, a deep level stays put while those edges move, so its depth changes by that edge's shift.", "The defect's levels aren't settled, since at a charge of +3 and +1 the whole cell rearranged. Started from the same rearrangement, the perfect supercell gains nothing that matters in PBEsol, so the rearrangement is the defect's own, and reaches too far for this cell.", "The study goes on without counting those runs of the defect, so none of the numbers below is settled. That leaves no calculated state at a charge of +3 and +1, though one there may be stable. It may lie far lower, so any formation energy below may be far too high, and any charge beyond those that were calculated is a guess. As the Fermi level rises through the gap, the defect's charge goes from 0 to −1. (0/−1) lies 4.44 eV above the valence-band top and 0.83 eV below the conduction-band bottom.", "At a charge of 0, with one unpaired electron and 78% of the atoms' spin on two C, one H atom nearby moves 1.4 Å towards the site, and then has 1 C at 1.08 Å. At a charge of −1, one H atom nearby moves 1.4 Å towards the site, and then has 1 C at 1.08 Å.", "Formation energy, not settled: 3.63 eV with the Fermi level in mid-gap (3.63 eV at the valence-band top and 2.80 eV at the conduction-band bottom), with a chemical potential, counted from the element at 0 K, of −0.05 eV for N, in equilibrium with elemental C, solid C₃H₆N₆, solid ZnCO₃ from the Materials Project, solid NH₄CH₂O₂N from the Materials Project and solid ZnO from the Materials Project. By these energies the crystal can't form from F₂, H₂, N₂ and O₂ at 1000 K and 1 bar (−1.09 eV for F, −0.71 eV for H, −1.03 eV for N and −1.10 eV for O), so, of the growths that its competing phases allow, the one that needs the least of those gases is taken, whether or not it is the best. Under the conditions that favour it least, it costs 0.05 eV more. These energies put the crystal 280 meV per atom above its competing phases of other formulas, so it is taken as level with them, which narrows the chemical potentials' range or fixes them.", "At a charge of −1 the defect can capture a hole from the valence-band top, which frees 4.44 eV. Its luminescence isn't settled, since its levels aren't, so these numbers are only for information. The atoms then move, by 2.7 amu^½ Å in mass-weighted distance, and give 0.79 eV to phonons, so the emission peaks at 3.65 eV. Of that relaxation, 0.19 eV is the correction for the cell's size, mostly for the ions' polarisation beyond it. The motion and its forces are only those within the cell. By the forces that set off that motion, the phonons' mean energy is 98 meV, and so the Huang–Rhys factor is 8.1. That makes the band 0.66 eV wide at half its height in the cold, and 0.67 eV at 300 K. The two states' parabolas cross 4.2 eV up, which is the classical barrier to capture without light. Any error in HSE06's gap passes into these energies.", "At a charge of +3 and +1 at least one starting structure didn't settle, or rearranged the whole cell, and is left out. It didn't settle on every site, so a lower one may have been missed.", "These further numbers aren't settled. A state at a charge of +1 isn't counted, since the whole cell rearranged. If it is counted, then by r²SCAN+rVV10's own states, at +1, 0 and −1, (+1/0) lies 1.27 eV above the valence-band top."]}, "run_times": {"this_property": ["Our DFT code, r²SCAN single point, 2 runs (79 atoms): 7 s (18 k-points) and 25 s (60 k-points) on 16 vCPUs (AMD EPYC).", "Our DFT code, r²SCAN single point with band energies, 4 runs (79 atoms): from 15 s (18 k-points, bands at 15 k-points) to 44 s (36 k-points, bands at 4 k-points) on 16 vCPUs, summing to 2.2 min.", "Our DFT code, HSE06 single point with band energies (79 atoms, 12 k-points, bands at 2 k-points): 5.1 min on 32 vCPUs (Intel Xeon).", "Our DFT code, r²SCAN DFPT Γ-point phonons, permittivity and Born charges with their ground state (79 atoms, 18 k-points, further k-points of its own for the field's response): 3.1 min on 16 vCPUs (AMD EPYC).", "pydefect, finite-size charge corrections, 13 runs: 2 to 3 s each on 4 vCPUs (AMD EPYC), summing to 30 s.", "Its runs, timed or not, include those on the perfect crystal, and any on an element, but not those behind its hull of competing phases."]}}